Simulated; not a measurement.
{"formula": "Bi2MnTe4", "space_group": "R-3m", "property": "the optical frequencies, with the atoms that move in each", "method": {"name": "lattice dynamics at Γ, starting from the crystal as relaxed in HSEsol", "program": "our DFT code", "as_run": ["Our DFT code calculated the vibrations at Γ by perturbation theory in HSEsol, for the relaxed crystal, in its magnetic order. The force constants come from a coarser k-mesh than usual, on which soft polar vibrations come out too soft."], "in_general": "The harmonic frequencies at the zone centre of the primitive cell are calculated in the ground state's own method and magnetic order, for a metal or an insulator. They leave out the longitudinal shift, anharmonicity and the rest of the zone, so they can't show that a crystal is stable. Against 15 or more crystals' measurements, r²SCAN's and HSE06's highest frequency was typically 2 or 3% off, more if soft. Our DFT code gives the force constants, or VASP the forces on displaced atoms, from which our own scripts take them. The scripts impose the crystal's symmetry and the acoustic sum rule, and find the modes."}, "notes": ["Our DFT code calculated the vibrations at Γ by perturbation theory in HSEsol, for the relaxed crystal, in its magnetic order. The force constants come from a coarser k-mesh than usual, on which soft polar vibrations come out too soft."], "caution": "Some of these results are doubtful; see the notes after them.", "structure": {"cell": {"a": 4.293, "c": 40.991}, "sites": [["Bi", "6c", 0, 0, 0.4223], ["Mn", "3a", 0, 0, 0], ["Te", "6c", 0, 0, 0.1306], ["Te", "6c", 0, 0, 0.2957]], "relaxed_in": "HSEsol", "starting_structure": "a measured one from the Crystallography Open Database"}, "values": {"lowest_optical_vibration_at_Γ_in_cm⁻¹": null, "highest_vibration_at_Γ_without_the_longitudinal_shift_in_cm⁻¹": null}, "notes_on_the_results": {"notes": ["This tool's values are printed only as calculated, and are too unsure to count as results. It has a soft vibration that may be polar, which may need a finer k-mesh than is used for a cell of this size.", "Optical vibrations at Γ in cm⁻¹, each with the element that has the largest share of its kinetic energy: 29 (×2, 67% Bi), 46 (51% Bi), 54 (×2, 54% Te), 71 (×2, 84% Te), 88 (79% Te), 96 (×2, 59% Te), 114 (×2, 83% Te), 122 (100% Te), 133 (×2, 59% Mn), 136 (43% Te), 151 (51% Te), 160 (52% Mn). In a polar crystal these are the transverse frequencies.", "Each element's frequency in cm⁻¹, if one of its atoms moved in every primitive cell, all in step, with the other atoms held, as a root mean square over sites and directions: Bi 78, Mn 126 and Te 94. The root mean square of all the frequencies at Γ, with the three acoustic ones as zero, is 95 cm⁻¹."]}, "run_times": {"this_calculation": ["Our DFT code, HSEsol DFPT Γ-point phonons with their ground state (14 atoms, 16 k-points, spin-polarised): 90 min on 32 vCPUs (Intel Xeon)."]}}